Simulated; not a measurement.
{"formula": "MgMn4O8", "space_group": "R-3m", "property": "refractive index and optical absorption", "method": {"name": "r²SCAN+U by independent particles, moved to HSE06's gap, without excitons, local fields, phonons or spin–orbit coupling", "program": "dft", "known_error": "We have no test on magnets, and in our tests on 54 other crystals with direct gaps over 1.2 eV, it missed the refractive index measured below the gap by 3% on average."}, "notes": ["HSE06 can hold up moments and open a false gap in a compound that is really a metal, as many with one d electron or a mixed valence are.", "The onsets share the error of HSE06's gap. In our tests on 44 magnetic insulators of 3d metals, HSE06 missed the measured gap, mostly an edge of absorption, by 0.7 eV on average, and was usually too wide.", "The remaining notes are on the crystal's structure and ground state.", "In our tests on oxides, the gap in r²SCAN with a U missed measured ones by 0.5 eV on average, and was about as often too wide as too narrow.", "r²SCAN+U can choose the wrong magnetic order, or give one to a crystal that really has none."], "caution": "Some of these results are doubtful; see the notes after them.", "structure": {"cell": {"a": 5.853, "c": 14.742}, "sites": [["Mg", "3a", 0, 0, 0], ["Mn", "3b", 0, 0, 0.5], ["Mn", "9d", 0.5, 0, 0.5], ["O", "6c", 0, 0, 0.2323], ["O", "18h", 0.1499, 0.8501, 0.097]], "relaxed_in": "r²SCAN+U (U = 1.7 eV on Mn)", "starting_structure": "a calculated one from the Alexandria database"}, "values": {"refractive_index_at_long_wavelengths": 2.31, "electronic_permittivity": 5.33, "refractive_index_at_589_nm": 2.56, "refractive_index_at_589_nm_by_polarisation": {"across c": 2.75, "along c": 2.11}, "birefringence_at_long_wavelengths": 0.383, "birefringence_at_589_nm": 0.637, "abbe_number": null, "onset_of_direct_absorption_at_1_per_μm_eV": 2.16, "onset_above_band_gap_eV": 0.74, "onset_of_direct_absorption_at_10_per_μm_eV": 2.37, "direct_absorption_at_589_nm_per_μm": 0.73, "efficiency_of_an_ideal_solar_cell_0.5_μm_thick_by_direct_absorption_percent": 14.8}, "ground_state": {"method": "r²SCAN+U", "program": "dft", "energy_above_hull_meV_per_atom": 78, "magnetic_order": "antiferromagnetic", "kind_of_order_is_decided_in_this_method": false}, "notes_on_the_results": {"notes": ["Every transition is moved up by 1.03 eV, which makes the least direct gap 1.43 eV, as in HSE06. That is also its band gap, to within 0.02 eV.", "The transition across r²SCAN+U's least direct gap is forbidden or nearly so: its Kane energy 2|p|²/m is under 0.01 eV. The first transition at that point whose mean Kane energy is 1 eV or more lies 2.53 eV higher.", "Direct absorption that is under 1 per μm, but can still matter in a thick piece, begins at the least direct gap of 1.43 eV.", "Some polarisation reaches 1 per μm at 1.97 eV, and at 2.16 eV all of them do, a spread of 0.18 eV. By axis, it is first reached at 2.16 eV across c and 1.97 eV along c. In between, the strongest absorption falls back to 1.1 per μm, at 2.15 eV.", "Up to 8 eV, the mean ε₂, smoothed by 0.1 eV, has peaks of 1.9 at 2.5 eV, 7.4 at 4.9 eV and 4.8 at 6.9 eV.", "Light of 589 nm lies above the direct gap, so the index there is the real part of a complex one, which we haven't tested and which can change fast with the wavelength. The mean index doesn't rise from 656 nm to 486, where it is 2.50 and 2.45, so it has no Abbe number.", "Sunlight (AM1.5G) offers 32.3 mA/cm² above the band gap of 1.41 eV, of which a film 500 nm thick on a mirror, with no reflection at its front, absorbs 14.7. With only the radiative loss of a perfect absorber with that gap, a film's efficiency would be 14.8%. That is as uncertain as the absorption near the edge.", "The shift exceeds the gap that it corrects, so the strength of the absorption near the edge is uncertain. Where that absorption is strong, the index is uncertain too, even at long wavelengths. In a magnet one shift for all transitions is crude, and those within an ion's own shell, which colour many such crystals, are missing.", "The remaining notes are on the crystal's structure and ground state.", "Another structure of this formula, one from the Materials Project in space group R-3m too but with its atoms arranged differently, lies 26 meV per atom below the crystal.", "The magnetic order is undecided, since the lowest states are too close to rank with confidence.", "The gap depends on the order: in r²SCAN+U and on the same k-points, another state, with a net moment of 4.0 μB per formula unit, has a gap that is 0.16 eV narrower."]}, "run_times": {"this_property": ["HSE06 single point with band energies (26 atoms, 36 k-points, bands at 5 k-points, spin-polarised): 59 s on 16 vCPUs (AMD EPYC).", "r²SCAN+U single point with independent-particle optics (26 atoms, 200 k-points, 226 bands, k·p interpolation between the k-points, spin-polarised): 78 s on 16 vCPUs (AMD EPYC).", "r²SCAN+U single point with independent-particle optics (26 atoms, 200 k-points, 1 k-point for the optics, 70 empty bands, spin-polarised): 45 s on 16 vCPUs (AMD EPYC).", "Together these used 49 vCPU-minutes."]}}